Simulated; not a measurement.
{"formula": "TaCuAu4", "space_group": "P4/mmm", "property": "relaxed structure and formation energy", "method": {"name": "r²SCAN", "program": "our DFT code", "known_error": "On alloys and other crystals with few anions or none in our tests, it missed measured formation enthalpies by 0.05 eV per atom and volumes by 1.5% on average. Its competing phases and elements may have used any of our builds. Put on one zero, their energies agreed within 0.13 meV per atom in nine of ten, but about one magnetic run in fifty ended in another state."}, "notes": ["A learned potential took the relaxation's first steps, and DFT finished it. No distortion of lower symmetry was looked for, except any that an order of spins or orbitals brings, so the crystal may be unstable against one.", "The values with spin–orbit coupling rest on a further run, with no atom moved. All the others leave it out. In our tests on six compounds, our DFT code and VASP differed by 0.01 eV per atom on average in the coupling's effect on the formation energy.", "The hull is built from a list of measured and predicted phases of these elements, in the same method. Most of those were relaxed by a learned potential and then loosely by DFT, which in a few left the potential's cell as it was.", "In our tests the cohesive energies of 22 transition metals missed by 0.4 eV per atom on average, and a compound carries its elements' errors in proportion.", "The states at the Fermi level are averaged over about 0.1 eV.", "A label such as Au1 counts that element's sites, in the structure's order.", "The formation energy is relative to bcc Ta, fcc Cu and fcc Au.", "Our list of phases has no other structure of this formula, so none was compared."], "values": {"formation_energy_eV_per_atom": -0.07, "energy_above_hull_meV_per_atom": 2, "cohesive_energy_eV_per_atom": 4.33, "band_gap_eV": 0.0, "states_at_fermi_level_per_eV_per_atom": 0.45, "unenhanced_sommerfeld_coefficient_mJ_per_K2_per_mol_of_atoms": 1.07, "density_g_per_cm3": 17.34, "volume_Å3_per_atom": 16.48, "magnetic_order": "none", "formation_energy_with_spin_orbit_eV_per_atom": -0.084, "band_gap_with_spin_orbit_eV": 0.0, "states_at_fermi_level_with_spin_orbit_per_eV_per_atom": 0.45, "dimensions_of_bonding": 3, "is_polar": false, "nearest_neighbours_Å": {"Cu–Au": 2.67, "Ta–Au": 2.85}, "neighbours": {"Ta": "8 Au at 2.85 Å and 4 Ta at 2.93 Å [cuboctahedron]", "Cu": "8 Au at 2.67 Å and 4 Cu at 2.93 Å [cuboctahedron]", "Au1": "4 Cu at 2.67 Å and 8 Au (4 at 2.93 and 4 at 2.97 Å)", "Au2": "4 Ta at 2.85 Å and 8 Au (4 at 2.93 and 4 at 2.97 Å) [cuboctahedron]"}, "lowest_mixture_of_other_formulas": [{"formula": "CuAu2", "space_group": "I4/mmm", "share_of_atoms": 0.5, "formation_energy_eV_per_atom": -0.046, "structure_is_from": "Alexandria"}, {"formula": "TaAu4", "space_group": "I4/mmm", "share_of_atoms": 0.333, "formation_energy_eV_per_atom": -0.062, "structure_is_from": "Alexandria"}, {"formula": "Ta3Au2", "space_group": "I4/mmm", "share_of_atoms": 0.167, "formation_energy_eV_per_atom": -0.172, "structure_is_by_analogy": true}], "energy_above_that_mixture_meV_per_atom": 2}, "structure": {"cell": {"a": 2.926, "c": 11.553}, "sites": [["Ta", "1a", 0, 0, 0], ["Cu", "1d", 0.5, 0.5, 0.5], ["Au", "2g", 0, 0, 0.3542], ["Au", "2h", 0.5, 0.5, 0.1703]], "relaxed_in": "r²SCAN", "before_relaxation": {"source": "a calculated one from the Alexandria database", "space_group": "P4/mmm", "cell": {"a": 2.932, "c": 11.895}, "sites": [["Ta", "1a", 0, 0, 0], ["Cu", "1d", 0.5, 0.5, 0.5], ["Au", "2g", 0, 0, 0.3522], ["Au", "2h", 0.5, 0.5, 0.1681]]}}, "notes_on_the_results": {"notes": ["No lower state came from starting with parallel or opposed spins."]}, "run_times": {"relaxation_and_ground_state": ["The learned potential PET-MAD, first guess at the structure, which DFT may not use (6 atoms): 10 s on 4 vCPUs (AMD EPYC).", "Our DFT code, r²SCAN single point, 12 runs: from 7 s (6 atoms, 400 k-points, light settings) to 39 s (12 atoms, 200 k-points, spin-polarised, light settings) on 4 vCPUs (AMD EPYC), summing to 3.5 min.", "Our DFT code, r²SCAN relaxation (6 atoms, 392 k-points, 5 steps): 16 s on 4 vCPUs (AMD EPYC).", "Our DFT code, r²SCAN relaxation (6 atoms, 864 k-points, 5 steps): 10 s on 16 vCPUs (AMD EPYC).", "Our DFT code, r²SCAN single point with band energies (6 atoms, 484 k-points, bands at 207 k-points): 22 s on 4 vCPUs (AMD EPYC).", "Our DFT code, r²SCAN single point with density of states (6 atoms, 200 k-points, 1,600-point k-mesh for the density of states): 18 s on 4 vCPUs (AMD EPYC).", "Our DFT code, r²SCAN+SOC single point with density of states (6 atoms, 200 k-points, 1,600-point k-mesh for the density of states): 16 s on 16 vCPUs (AMD EPYC).", "Together these used 25 vCPU-minutes."]}}